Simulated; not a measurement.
{"material": "amorphous SiO₂/largely crystalline HfO₂ with an oxide layer of 75% Nb and 25% Li", "family": "dipole layers between amorphous silica and largely crystalline hafnia", "design": {"dopant": "Li", "codopant": "Nb", "share": 75}, "added_cations_1e14_per_cm2": {"Li": 1.81, "Nb": 5.44}, "method": "Learned potentials made this structure. NEP89 quenched the two films, and PET-MAD relaxed them, and then, with every mass set to 25 u, melted the middle of the stack at 5000 K, held it at 3200 K for 4.5 ps, cooled it to 1400 K in 9 ps and then to 100 K, and relaxed it. r²SCAN at 500 eV (PAW, Γ point, dipole correction) then relaxed it for up to 12 steps, towards 0.12 eV/Å. Atoms tagged 0 stayed where the potentials put them, and those tagged 2 moved as one body. The undoped stacks' and crystalline oxides' values were calculated beforehand in the DFT code, with the same PAW files. A threshold shift is the vacuum step of a blank, which is the same stack with a layer of HfO₂, less this stack's.", "check_against_measurements": "This method missed its check: for six elements, differences between mean shifts were 0.32 V off, where 0.25 was allowed and predicting no change gives 0.44. That supports a large change's direction, and not its size. The other quantities are unchecked. No measured shift was compared for Li. No measured shift was compared for Nb.", "limits": "There is no silicon channel, gate metal or fixed charge, and the layer was put at the interface by hand. The potentials have no explicit long-range electrostatics. PET-MAD's energies favour large dipoles more than r²SCAN's do, so it probably exaggerates differences between layers. The slab's free faces can set its gap. The melt's height is fixed by an assumed volume for each oxide, which the added thickness mostly repeats.", "note": "This is one small glass. Its step scatters from glass to glass by 0.6 to 1.2 V, depending on the layer, so only the mean of many is a prediction. A state's shares are as the DFT code divides it among the atoms, and another division would give other shares.", "zero_of_the_shifts": "The blank only adds HfO₂ to HfO₂, which should shift nothing, yet its vacuum step lies 0.26 ± 0.05 V from that of the stack with no layer, for an unknown cause. So the zero of these shifts is unsure by about that much, and those from the blank were mostly more negative than the measured ones.", "threshold_shift_of_all_cells_V": {"mean": -0.38, "standard_error": 0.066, "cells": 128, "mean_from_the_stack_with_no_layer": -0.116}, "r2SCAN": {"vacuum_step_hafnia_less_silica_eV": -0.997, "slab_gap_eV": 3.612, "highest_filled_state_shares": {"O": 0.95, "Si": 0.0, "Hf": 0.05, "Nb": 0.0, "Li": 0.0}, "lowest_empty_state_shares": {"O": 0.31, "Si": 0.01, "Hf": 0.02, "Nb": 0.65, "Li": 0.0}, "threshold_shift_V": -0.63, "largest_force_left_eV_per_angstrom": 0.115, "dopants": {"Li": {"effective_coordination_number": 2.86, "oxygen_bond_angstrom": 1.945, "share_of_its_oxygens_on_Si": 0.33, "share_of_its_oxygens_on_Hf": 0.33}, "Nb": {"effective_coordination_number": 4.06, "oxygen_bond_angstrom": 1.881, "share_of_its_oxygens_on_Si": 0.35, "share_of_its_oxygens_on_Hf": 0.35}}, "Si_O_Si_bridges": 44, "oxygens_on_one_Si": 8, "O_O_bonds": 0}, "structure_from_the_learned_potentials": {"cell_angstrom": [10.5, 10.5, 29.0], "elements": "O O O Si O Si Si Si O O O O O O Si O Si Si O O O O O O Si O Si O O Si Si Si O Si O O O Si Si O O O O O O O O Si O O O Si O Si O O O O O O Si O Si O Si O Si O Si O Si O O O O O O O Hf O O O O O O Hf Hf Hf O Hf O Hf O O Hf O O O O O O O O O O Hf O O Hf O O O O Hf O Hf Hf O O O O Hf O Hf O O Hf O O O Hf Hf O O Hf Hf Hf Hf O Hf Hf O O Hf O Nb Nb O O O Li O O O O O Nb O O Nb O Li Nb O Nb O O O", "tags": "101000111111111001111000110001010101111100111011101011100000001001110000112112112122122211111222121211211222112211112222212112211111212222212221111111111111111111111111", "positions_angstrom": [[3.565, 5.019, 10.949], [4.009, 0.845, 5.619], [1.87, 0.117, 11.888], [4.506, 9.771, 5.734], [3.148, 3.468, 6.087], [2.521, 4.906, 6.683], [3.639, 4.364, 9.44], [9.025, 2.988, 9.115], [5.032, 1.607, 10.685], [0.079, 7.814, 10.11], [9.396, 0.687, 16.506], [0.421, 2.527, 18.274], [5.258, 6.771, 11.28], [9.348, 9.305, 12.0], [6.5, 4.087, 10.251], [4.399, 2.02, 7.98], [7.486, 9.611, 5.926], [4.52, 0.926, 9.257], [0.384, 6.144, 18.429], [3.148, 0.09, 9.591], [1.268, 2.385, 14.979], [7.993, 0.663, 5.784], [10.472, 0.589, 6.169], [8.596, 8.468, 5.512], [5.537, 0.457, 11.755], [7.419, 7.839, 10.864], [9.773, 7.464, 6.067], [3.448, 8.718, 5.023], [9.188, 4.302, 8.197], [2.922, 9.744, 10.995], [3.411, 1.947, 6.682], [9.716, 9.921, 13.436], [0.634, 7.739, 5.178], [1.153, 3.838, 10.592], [2.069, 1.305, 7.34], [4.389, 9.788, 11.726], [3.274, 1.354, 13.812], [8.112, 9.275, 10.968], [1.233, 7.093, 10.963], [7.658, 2.995, 10.002], [2.666, 6.396, 5.975], [0.243, 10.16, 8.565], [8.679, 9.437, 9.484], [2.36, 3.35, 9.591], [1.078, 5.49, 10.543], [9.349, 5.873, 5.994], [5.704, 10.255, 9.289], [0.992, 7.591, 14.073], [2.493, 8.167, 10.738], [8.902, 1.745, 8.063], [5.189, 3.925, 9.314], [9.834, 4.478, 6.708], [7.121, 5.524, 9.796], [4.782, 5.387, 11.978], [10.3, 3.062, 10.119], [1.863, 9.152, 6.863], [10.144, 7.732, 7.644], [6.03, 9.548, 5.153], [9.42, 3.087, 5.903], [0.948, 4.583, 6.857], [9.185, 1.55, 6.462], [3.348, 5.159, 8.04], [6.36, 6.902, 10.118], [7.209, 9.273, 7.489], [2.166, 7.961, 5.749], [5.959, 4.257, 11.784], [10.04, 8.755, 8.923], [9.005, 8.019, 16.548], [1.078, 0.036, 7.225], [4.611, 9.432, 7.332], [5.838, 8.989, 8.287], [5.655, 7.423, 8.675], [3.005, 4.214, 20.166], [5.685, 4.23, 20.318], [1.579, 4.27, 23.924], [10.117, 4.382, 16.557], [8.214, 7.749, 19.947], [4.018, 0.761, 23.974], [9.629, 0.858, 18.674], [5.425, 2.459, 18.416], [1.614, 2.524, 21.968], [2.792, 3.14, 17.832], [1.578, 0.77, 23.921], [6.83, 7.765, 23.925], [0.481, 0.833, 20.287], [5.455, 4.264, 22.451], [0.207, 4.267, 22.449], [8.124, 6.013, 23.549], [0.442, 4.246, 20.254], [6.976, 2.49, 19.837], [5.684, 5.903, 18.401], [1.83, 6.052, 19.859], [10.258, 0.934, 13.34], [4.02, 4.263, 23.975], [5.455, 0.762, 22.452], [9.268, 0.766, 23.977], [2.97, 7.767, 20.113], [1.616, 9.515, 21.967], [8.373, 9.691, 14.325], [9.271, 4.265, 23.975], [3.179, 5.972, 18.348], [0.351, 9.545, 18.396], [9.587, 2.518, 22.159], [8.177, 4.311, 20.094], [5.119, 3.035, 15.368], [8.122, 9.513, 23.55], [9.592, 9.518, 22.161], [4.339, 2.513, 22.161], [7.004, 9.532, 19.888], [2.959, 0.872, 19.695], [6.865, 6.016, 21.966], [9.59, 6.016, 22.156], [0.461, 7.829, 20.318], [4.377, 4.301, 18.677], [5.705, 7.734, 20.29], [9.608, 4.23, 18.649], [8.121, 2.515, 23.552], [4.34, 9.512, 22.159], [6.866, 9.51, 21.968], [6.83, 4.267, 23.922], [1.58, 7.764, 23.918], [4.465, 0.572, 18.384], [1.616, 6.012, 21.963], [9.694, 7.823, 18.616], [0.388, 9.088, 14.167], [4.34, 6.013, 22.159], [0.204, 0.769, 22.451], [5.66, 9.432, 18.36], [3.122, 9.318, 18.183], [8.288, 9.688, 18.244], [1.828, 9.501, 19.804], [1.806, 2.572, 19.798], [9.272, 7.763, 23.971], [8.209, 0.767, 20.139], [0.207, 7.764, 22.446], [5.458, 7.762, 22.452], [2.871, 6.012, 23.547], [2.87, 2.514, 23.55], [4.02, 7.762, 23.975], [7.063, 5.996, 19.827], [2.872, 9.512, 23.549], [6.864, 2.513, 21.969], [6.827, 0.764, 23.922], [4.405, 7.659, 18.584], [6.528, 0.316, 15.92], [8.138, 9.952, 16.252], [4.266, 7.152, 14.746], [0.073, 6.549, 14.866], [7.037, 10.339, 11.52], [5.785, 0.936, 13.274], [6.612, 9.657, 13.682], [8.397, 2.542, 18.357], [8.44, 5.904, 18.027], [5.691, 0.701, 20.274], [1.457, 3.178, 12.077], [4.595, 7.398, 16.514], [4.904, 1.382, 14.997], [1.049, 7.069, 12.557], [2.475, 7.857, 14.704], [1.481, 3.602, 16.374], [3.864, 0.65, 16.443], [2.704, 9.566, 16.347], [1.562, 1.624, 13.152], [4.383, 5.631, 13.509], [9.104, 6.094, 16.022], [7.749, 5.767, 15.037], [5.296, 8.399, 14.073], [2.363, 4.916, 15.69]]}, "structure_after_r2SCAN": {"cell_angstrom": [10.5, 10.5, 29.0], "elements": "O O O Si O Si Si Si O O O O O O Si O Si Si O O O O O O Si O Si O O Si Si Si O Si O O O Si Si O O O O O O O O Si O O O Si O Si O O O O O O Si O Si O Si O Si O Si O Si O O O O O O O Hf O O O O O O Hf Hf Hf O Hf O Hf O O Hf O O O O O O O O O O Hf O O Hf O O O O Hf O Hf Hf O O O O Hf O Hf O O Hf O O O Hf Hf O O Hf Hf Hf Hf O Hf Hf O O Hf O Nb Nb O O O Li O O O O O Nb O O Nb O Li Nb O Nb O O O", "tags": "101000111111111001111000110001010101111100111011101011100000001001110000112112112122122211111222121211211222112211112222212112211111212222212221111111111111111111111111", "positions_angstrom": [[3.539, 4.991, 10.97], [4.009, 0.845, 5.619], [1.809, 0.17, 11.883], [4.506, 9.771, 5.734], [3.148, 3.468, 6.087], [2.521, 4.906, 6.683], [3.626, 4.366, 9.449], [9.014, 2.99, 9.114], [4.976, 1.61, 10.684], [0.026, 7.812, 10.101], [9.078, 0.725, 16.606], [-0.052, 2.553, 18.339], [5.217, 6.753, 11.279], [9.258, 9.261, 12.03], [6.491, 4.102, 10.262], [4.399, 2.02, 7.98], [7.486, 9.611, 5.926], [4.492, 0.91, 9.26], [-0.074, 6.17, 18.461], [3.122, 0.061, 9.594], [0.991, 2.316, 15.006], [7.993, 0.663, 5.784], [10.472, 0.589, 6.169], [8.596, 8.468, 5.512], [5.469, 0.482, 11.785], [7.333, 7.902, 10.845], [9.773, 7.464, 6.067], [3.448, 8.718, 5.023], [9.188, 4.302, 8.197], [2.861, 9.761, 11.026], [3.411, 1.947, 6.682], [9.61, 9.914, 13.454], [0.634, 7.739, 5.178], [1.134, 3.845, 10.59], [2.069, 1.305, 7.34], [4.332, 9.8, 11.745], [3.116, 1.425, 13.863], [8.047, 9.32, 10.977], [1.142, 7.089, 10.991], [7.645, 3.01, 9.994], [2.666, 6.396, 5.975], [0.243, 10.16, 8.565], [8.664, 9.478, 9.506], [2.343, 3.355, 9.589], [1.058, 5.493, 10.524], [9.349, 5.873, 5.994], [5.69, 10.253, 9.288], [0.803, 7.541, 14.07], [2.405, 8.177, 10.855], [8.902, 1.745, 8.063], [5.182, 3.948, 9.319], [9.834, 4.478, 6.708], [7.116, 5.542, 9.831], [4.751, 5.375, 11.997], [10.287, 3.058, 10.116], [1.863, 9.152, 6.863], [10.144, 7.732, 7.644], [6.03, 9.548, 5.153], [9.42, 3.087, 5.903], [0.948, 4.583, 6.857], [9.185, 1.55, 6.462], [3.348, 5.159, 8.04], [6.322, 6.909, 10.125], [7.209, 9.273, 7.489], [2.166, 7.961, 5.749], [5.944, 4.26, 11.796], [10.008, 8.769, 8.925], [8.739, 8.046, 16.599], [1.078, 0.036, 7.225], [4.611, 9.432, 7.332], [5.838, 8.989, 8.287], [5.655, 7.423, 8.675], [2.497, 4.242, 20.228], [5.175, 4.267, 20.382], [1.049, 4.299, 23.987], [9.703, 4.358, 16.586], [7.702, 7.775, 20.006], [3.488, 0.79, 24.037], [9.143, 0.879, 18.755], [4.964, 2.495, 18.493], [1.084, 2.552, 22.031], [2.356, 3.054, 17.935], [1.048, 0.799, 23.984], [6.301, 7.793, 23.988], [-0.034, 0.877, 20.363], [4.926, 4.293, 22.514], [-0.323, 4.295, 22.512], [7.594, 6.042, 23.612], [-0.075, 4.277, 20.307], [6.484, 2.523, 19.903], [5.208, 5.918, 18.449], [1.337, 6.078, 19.92], [10.134, 0.924, 13.285], [3.491, 4.292, 24.038], [4.925, 0.791, 22.515], [8.738, 0.795, 24.04], [2.464, 7.806, 20.162], [1.086, 9.543, 22.03], [8.277, 9.721, 14.356], [8.741, 4.294, 24.038], [2.704, 6.003, 18.418], [-0.143, 9.567, 18.508], [9.057, 2.546, 22.222], [7.675, 4.352, 20.131], [5.031, 2.98, 15.511], [7.592, 9.542, 23.613], [9.062, 9.547, 22.224], [3.809, 2.542, 22.224], [6.51, 9.559, 19.941], [2.448, 0.886, 19.795], [6.336, 6.044, 22.029], [9.06, 6.044, 22.218], [-0.046, 7.828, 20.386], [3.886, 4.321, 18.745], [5.191, 7.756, 20.343], [9.117, 4.254, 18.692], [7.591, 2.544, 23.615], [3.81, 9.541, 22.222], [6.337, 9.538, 22.031], [6.3, 4.296, 23.985], [1.05, 7.792, 23.981], [3.971, 0.625, 18.479], [1.086, 6.04, 22.026], [9.214, 7.832, 18.702], [0.297, 9.081, 14.17], [3.811, 6.041, 22.222], [-0.326, 0.797, 22.514], [5.167, 9.49, 18.439], [2.639, 9.37, 18.229], [7.813, 9.694, 18.274], [1.341, 9.534, 19.87], [1.308, 2.594, 19.884], [8.742, 7.792, 24.034], [7.696, 0.778, 20.198], [-0.323, 7.793, 22.51], [4.929, 7.791, 22.515], [2.341, 6.041, 23.61], [2.34, 2.543, 23.613], [3.49, 7.791, 24.038], [6.56, 6.028, 19.887], [2.342, 9.54, 23.612], [6.334, 2.542, 22.032], [6.297, 0.792, 23.985], [3.919, 7.695, 18.64], [6.268, 0.17, 15.845], [7.909, 9.922, 16.275], [4.144, 7.139, 14.77], [-0.163, 6.593, 14.936], [6.983, 10.393, 11.546], [5.641, 0.974, 13.306], [6.455, 9.738, 13.823], [7.917, 2.564, 18.432], [8.003, 5.953, 18.05], [5.177, 0.738, 20.339], [1.402, 3.211, 12.09], [4.224, 7.481, 16.568], [4.728, 1.364, 15.05], [0.801, 6.997, 12.559], [2.331, 7.719, 14.6], [1.05, 3.488, 16.445], [3.636, 0.637, 16.467], [2.584, 9.503, 16.325], [1.432, 1.646, 13.153], [4.327, 5.619, 13.524], [8.832, 6.118, 16.058], [7.48, 5.893, 15.037], [5.14, 8.419, 14.128], [1.964, 4.804, 15.828]]}, "run_times": ["melt and quench of 2 cells with the learned potential PET-MAD, 64 runs (168 atoms): 2,368 to 6,025 s each on 4 vCPUs (AMD EPYC, Intel Xeon).", "r²SCAN relaxation, 128 runs (168 atoms): 86 to 1,017 s each on 16 vCPUs (AMD EPYC, Intel Xeon).", "HSE06 single point, 4 runs (168 atoms): 381 to 480 s each on 16 vCPUs (AMD EPYC)."]}